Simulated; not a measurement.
{"formula": "Fe2TiO4", "space_group": "Imma", "property": "the elastic constants, and the bulk, shear and Young's moduli", "method": {"name": "small strains, starting from the crystal as relaxed in optB88-vdW", "program": "VASP 6.6.1", "run_in": "optB88-vdW", "as_run": ["VASP strained the relaxed crystal, in optB88-vdW."], "by_quantity": ["elastic constant C₁₁, elastic constant C₁₂, elastic constant C₁₃, elastic constant C₃₃, elastic constant C₄₄, elastic constant C₆₆: optB88-vdW; in the model cell's axes, which needn't be the real crystal's"], "in_general": "The cell is strained slightly along each independent direction, its atoms are relaxed, and the elastic constants are read from the stresses, in the ground state's own method and magnetic order. The moduli are Hill's means for a dense polycrystal at 0 K. They say how a perfect crystal gives at first, and nothing of when it yields or breaks. Our DFT code, VASP or ABINIT gives the forces and stresses, and our own scripts fit the constants to them. Outside our DFT code they also relax the atoms, and they correct VASP's stress for its cutoff.", "caveats": ["The ground state's runs didn't search the filling of the open d or f shell, so a state of lower energy, perhaps with a gap, may have been missed.", "The real crystal is a cubic inverse spinel, with Ti and Fe mixed on the octahedral sites. This is an ordered model of it, in Imma, whose a and b axes lie at 45° to the cube's."]}, "notes": ["VASP strained the relaxed crystal, in optB88-vdW."], "values": {"bulk_modulus_in_GPa": 166, "shear_modulus_in_GPa": 43, "Young's_modulus_in_GPa": 119}, "structure": {"cell": {"a": 5.846, "b": 6.005, "c": 8.537}, "sites": [["Fe", "4c", 0.25, 0.25, 0.25], ["Fe", "4e", 0, 0.25, 0.6356], ["Ti", "4a", 0, 0, 0], ["O", "8h", 0, 0.0085, 0.2341], ["O", "8i", 0.2327, 0.25, 0.0033]], "relaxed_in": "optB88-vdW", "starting_structure": "a guess, made by putting its elements into the structure of NiFe2O4 from the Materials Project"}, "notes_on_the_results": {"notes": ["Elastic constants in GPa (atoms relaxed under strains of about 2%, x along a and y in the plane of a and b): C₁₁ = 210, C₁₂ = 121, C₁₃ = 137, C₂₂ = 287, C₂₃ = 139, C₃₃ = 219, C₄₄ = 42.2, C₅₅ = 51.2, C₆₆ = 26.6.", "A polycrystal, by Hill's mean: bulk modulus 166 GPa, shear modulus 43.2 GPa, Young's modulus 119 GPa, Poisson's ratio 0.38."]}, "run_times": {"this_calculation": ["The learned potential PET-OMat, finite-difference Hessian to precondition DFT's relaxation, 7 runs (14 atoms): 10 to 12 s each on 4 vCPUs (Intel Xeon), summing to 77 s.", "VASP, optB88-vdW relaxation in a fixed cell for the elastic constants, 7 runs (14 atoms, 10×10×10 k-mesh, spin-polarised): from 37 min (3 steps) to 2.7 h (5 steps) on 16 vCPUs, summing to 14 h.", "Together these used 226 vCPU-hours."]}}